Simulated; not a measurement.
{"formula": "Eu2W3O12", "space_group": "C2/c", "property": "surface energy and band edges", "of": {"face": "(1 1 -1)", "termination": "O, with O at 0.09 Å and EuO at 0.25 Å beneath it as cut"}, "method": {"name": "r²SCAN on a slab", "program": "dft"}, "notes": ["The cut parts a slightly buckled plane of atoms, and a face that ends in the whole plane can have very different values.", "The cut breaks 10.3 Eu–O (2.41 to 2.46 Å) and 2.6 W–O (1.86 Å) bonds per nm², for the two new faces together.", "The slab is bare and stoichiometric. A learned potential (PET-OMat) chose its cut and starting positions, from which r²SCAN relaxed it.", "The values leave out spin–orbit coupling.", "The remaining notes are on the crystal's structure and ground state.", "r²SCAN puts Eu's filled 4f levels too high, which narrows the gap of a compound of divalent Eu or closes it, and its volume can be 5% too small. It also binds trivalent Eu too weakly, by about 0.6 eV for each Eu atom beyond its usual error, in our test against measurement.", "Beside the open 4f shell of trivalent Ce, Eu or Yb, the gap in r²SCAN usually opens at the 4f levels, and was 4 to 8 times too narrow in our tests on five oxides.", "r²SCAN can choose the wrong magnetic order, or give one to a crystal that really has none."], "caution": "Some of these results are doubtful; see the notes after them.", "structure": {"cell": {"a": 7.68, "b": 11.411, "c": 11.499, "beta": 109.36}, "sites": [["Eu", "8f", 0.1642, 0.1234, 0.0926], ["W", "4e", 0, 0.8679, 0.25], ["W", "8f", 0.1458, 0.3926, 0.5542], ["O", "8f", 0.0552, 0.2833, 0.444], ["O", "8f", 0.0568, 0.4642, 0.9204], ["O", "8f", 0.1256, 0.2106, 0.8896], ["O", "8f", 0.1375, 0.0453, 0.456], ["O", "8f", 0.1675, 0.0424, 0.7209], ["O", "8f", 0.2262, 0.3183, 0.6986]], "relaxed_in": "r²SCAN", "starting_structure": "a measured one from the Crystallography Open Database", "slab": {"atoms": 68, "thickness_A": 12.2, "surface_cell": {"a": 6.88, "b": 11.52, "gamma": 79.2}}}, "values": {"surface_energy_J_per_m2": null, "ionisation_energy_eV": null, "electron_affinity_eV": null}, "ground_state": {"method": "r²SCAN", "program": "dft", "energy_above_hull_meV_per_atom": 0, "magnetic_order": "ferromagnetic", "kind_of_order_is_decided_in_this_method": false}, "notes_on_the_results": {"notes": ["More than 3.5 Å below the face, neighbouring atoms move 0.7 Å against each other as the slab relaxes, so it may no longer be a piece of this crystal. So its figures are unreliable, and none is given as a value.", "The remaining notes are on the crystal's structure and ground state.", "Its Eu has a moment of about 6 μB, which marks it as trivalent, or nearly so. The real trivalent ion has no moment in its ground state, since its orbital moment, which is left out here, cancels its spin. r²SCAN also puts its one empty majority-spin 4f level at or just above the Fermi level, which closes any real gap or makes it far too narrow.", "The magnetic order is undecided, since the lowest states are too close to rank with confidence."], "on_the_method": {"known_error": "None applies, since it gives no value."}}, "run_times": {"this_property": ["The learned potential PET-OMat, first guess at the structure, which DFT may not use (34 atoms): 9 s on 4 vCPUs (AMD EPYC).", "The learned potential PET-OMat, screening and relaxations of candidate slabs, 4 runs: from 3.8 min (at most 96 atoms, 1 face) to 32 min (at most 200 atoms, 13 faces) on 16 vCPUs (AMD EPYC), summing to 51 min.", "r²SCAN relaxation in a fixed cell, 5 runs (spin-polarised, cell with vacuum): from 91 s (68 atoms, 6 k-points, 6 steps) to 4.7 min (68 atoms, 8 k-points, 9 steps) on 16 vCPUs (Intel Xeon), summing to 18 min.", "r²SCAN single point, 10 runs (spin-polarised): from 46 s (34 atoms, 9 k-points, cell with vacuum) to 3.4 min (68 atoms, 15 k-points, cell with vacuum) on 16 vCPUs (Intel Xeon), summing to 19 min.", "r²SCAN single point with band energies, 4 runs (spin-polarised): from 25 s (34 atoms, 18 k-points, bands at 1 k-point) to 5.7 min (68 atoms, 25 k-points, bands at 20 k-points, cell with vacuum) on 16 vCPUs (Intel Xeon), summing to 12 min.", "HSE06 single point with band energies (34 atoms, 18 k-points, bands at 3 k-points, spin-polarised): 3.0 min on 16 vCPUs (Intel Xeon).", "HSE06 single point, 2 runs (spin-polarised, cell with vacuum): 4.4 min (34 atoms, 9 k-points) and 14 min (68 atoms, 6 k-points) on 16 vCPUs (Intel Xeon).", "Together these used 32 vCPU-hours.", "These runs were for 3 cuts of its faces together."]}}